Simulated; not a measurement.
{"formula": "Ba3Ca2Ge2N6", "space_group": "C2/c", "property": "refractive index and optical absorption", "method": {"name": "r²SCAN by independent particles, moved to HSE06's gap, without excitons, local fields, phonons or spin–orbit coupling", "program": "dft", "known_error": "In our tests on 54 crystals with direct gaps over 1.2 eV, it missed the refractive index measured below the gap by 3% on average, while Abbe numbers were about a quarter too high, and absorption near the edge was often only half the measured."}, "notes": ["The onsets share the error of HSE06's gap. In our tests on 150 semiconductors to which it gave 1 to 4 eV, HSE06 missed the measured gap by 0.3 eV on average, and was up to about 1 eV too narrow in ionic ones.", "The remaining notes are on the crystal's structure and ground state.", "The gap in r²SCAN is typically 20 to 30% too narrow, by our tests."], "structure": {"cell": {"a": 10.241, "b": 6.894, "c": 13.647, "beta": 101.2}, "sites": [["Ba", "4e", 0, 0.1021, 0.25], ["Ba", "8f", 0.0571, 0.2373, 0.992], ["Ca", "8f", 0.152, 0.4325, 0.7187], ["Ge", "8f", 0.2194, 0.3584, 0.4181], ["N", "8f", 0.0547, 0.4653, 0.3682], ["N", "8f", 0.164, 0.0957, 0.6673], ["N", "8f", 0.2088, 0.081, 0.4432]], "relaxed_in": "r²SCAN", "starting_structure": "a guess, made by putting other elements into another crystal's structure, and relaxing or resizing it with learned potentials"}, "values": {"refractive_index_at_long_wavelengths": 2.3, "electronic_permittivity": 5.28, "refractive_index_at_589_nm": 2.42, "refractive_index_at_589_nm_by_polarisation": {"at 32° from c": 2.4, "along b": 2.43, "at 21° from a": 2.44}, "birefringence_at_long_wavelengths": 0.031, "birefringence_at_589_nm": 0.037, "abbe_number": 13, "onset_of_direct_absorption_at_1_per_μm_eV": 3.22, "onset_above_band_gap_eV": 0.61, "onset_of_direct_absorption_at_10_per_μm_eV": 3.62, "direct_absorption_at_589_nm_per_μm": 0, "efficiency_of_an_ideal_solar_cell_0.5_μm_thick_by_direct_absorption_percent": 2.7}, "ground_state": {"method": "r²SCAN", "program": "dft", "energy_above_hull_meV_per_atom": 0, "magnetic_order": "none"}, "notes_on_the_results": {"notes": ["Every transition is moved up by 0.64 eV, which makes the least direct gap 2.80 eV, as in HSE06. The band gap in HSE06 is 2.62 eV, and without phonons nothing is absorbed between the two.", "The transition across r²SCAN's least direct gap, at Γ, is forbidden or nearly so: its Kane energy 2|p|²/m is under 0.01 eV. The first transition at that point whose mean Kane energy is 1 eV or more lies 0.50 eV higher.", "Direct absorption that is under 1 per μm, but can still matter in a thick piece, begins at the least direct gap of 2.80 eV.", "Some polarisation reaches 1 per μm at 3.05 eV, and at 3.27 eV all of them do, a spread of 0.22 eV. The first polarisation lies nearly perpendicular to the ab plane and the last along b, 90° apart.", "Up to 10 eV, the mean ε₂, smoothed, has peaks of 5.2 at 4.4 eV, 6.2 at 6.0 eV and 6.3 at 7.2 eV.", "Sunlight (AM1.5G) offers 4.9 mA/cm² above the band gap of 2.62 eV, of which a film 500 nm thick on a mirror, with no reflection at its front, absorbs 1.3 by direct transitions. With only the radiative loss of a perfect absorber with that gap, a film's efficiency would be 2.7%."]}, "run_times": {"this_property": ["HSE06 single point with band energies (26 atoms, 30 k-points, bands at 6 k-points): 43 s on 32 vCPUs (AMD EPYC).", "r²SCAN single point with independent-particle optics, 2 runs (26 atoms, 36 k-points): 45 s (1 k-point for the optics, 91 empty bands) and 23 min (143 empty bands) on 4 vCPUs (AMD EPYC).", "Together these used 2.0 vCPU-hours."]}}